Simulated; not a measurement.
{"step": "SiF3I* → SiF3* + I*", "face": "ZrSi₂(021)", "about": "Part of a network of reactions for the thermal atomic layer deposition of ZrSi2 on itself. The slab was cut from the crystal at rev-vdW-DF2's lattice (a = 3.698, b = 14.789, c = 3.674 Å), and is 8.9 Å thick, with its lowest 56% of atoms held and Si outermost. In rev-vdW-DF2 it had the lowest surface energy, by only 2.8%, of 36 endings of 9 low-index faces that aren't polar, each in its smallest cell, at chemical potentials midway between those of the film's equilibria with its two neighbouring solids. In rev-vdW-DF2's tests of this slab with Cl, CO and an adatom, a finer k-mesh than the energies' moved an energy of adsorption by up to 0.02 eV (1.3%), a wider cell (where the site was the same) by 0.03 eV (2.3%), and more held layers by 0.10 eV (7.1%), where the percentages are of those energies' mean size. By rev-vdW-DF2's static energies this ending would take up more Si even at the film's Si-poor limit, so a lone fragment here binds to a face that would probably be partly covered.", "method": "Plane-wave PAW DFT in our DFT code. rev-vdW-DF2 made the structures and vibrations, from starts that learned potentials proposed, and r²SCAN+rVV10, optB88-vdW and RPBE are single points on those structures. optB88-vdW is close kin to rev-vdW-DF2, so their agreement shows little, and RPBE has no dispersion, so it binds large fragments too weakly. A star marks what is adsorbed. Each fragment is alone in its cell on a clean face, where a film that grows is crowded and rough. Energies are electronic, with no zero-point energy unless they say so. The slab is Zr18Si36, with its lowest 30 atoms held, in a cell of 0.92 nm² by 27.5 Å, with a dipole correction. Its k-mesh is 2×2 shifted for structures and 3×3 for energies, which are extrapolated from a Gaussian smearing of 0.2 eV. Each energy had a search for lower electronic states. rev-vdW-DF2's also tested for a magnet, and the other methods have spin only where it found one. Wavenumbers are with the slab held still, so by the reduced mass the stretch of a bond to one of its atoms is too low, by up to about half where that atom is much the lighter. Reactants and products are each at their lowest found, and apart, from runs that aren't among those timed here. For a metal complex that any cycle doses, a whole silane, H2, O2, O3 and N2O, that is only among the forms in which it lands from the gas. Free molecules and solids were relaxed in rev-vdW-DF2 too, in cells and meshes of their own, and each method has one cutoff for them and the slab. Atoms count as bonded within 1.22 times the sum of their covalent radii plus 0.1 Å, and hollows of different stacking aren't told apart.", "search": "The learned potential PET-MAD began 18 scans and 40 guesses with the bonds half made, and refined the lowest, which it also tried at 24 other places. Another learned potential climbed from 32 copies of the lowest tops. DFT tried 4 of the lowest paths, and a lower one may exist. Moves between sites and conformers are taken to be faster than the step. One calculator jumped between all these structures, which is the likely cause of any warning on its trajectory's energy.", "known_errors": ["Against 15 barriers of small molecules on Ru, Rh, Ir and NiAl, derived from measurements (three are those of functionals that match molecular beams, one of them RPBE), the mean absolute error was 0.41 eV (46% of the mean size) in rev-vdW-DF2, 0.50 (55%) in r²SCAN+rVV10, 0.35 (39%) in optB88-vdW and 0.16 (18%) in RPBE. On average rev-vdW-DF2 put the 7 from the gas 0.56 eV (77%) too low, the 5 splittings on the surface 0.29 eV (31%) too low and the 3 recombinations 0.28 eV (22%) too high. In rev-vdW-DF2, 29 differences between them of over 0.2 eV (0.87 on average) were 58% off, and 86% had the right sign. So rev-vdW-DF2 missed our pass mark (0.2 eV and 25%, with differences under 50% off and 85% right in sign). RPBE met it. Trends between faces are barely tested. No measured case had a halogen, a precursor or a large ligand, or was on Mo or a silicide.", "A random 162 steps were searched again on PET-MAD alone, about three times as hard and from another seed. In rev-vdW-DF2 its top was over 0.1 eV lower (about 14% of a typical barrier) in 24, and that much higher in 11. Only 10 of the lower ones were converged saddles that lead to the products, and those were at most 0.5 eV lower.", "As a test of the program alone, VASP made r²SCAN+rVV10 single points on the same structures for 1099 steps of smaller fragments without spin. Its barriers differed from our DFT code's by a mean 0.004 eV (0.6% of their mean size), and by at most 0.03."], "outcome": "The top is a saddle that was converged on DFT's forces, with a negative curvature along its mode. DFT relaxations from its two sides gave the structures before and after it. Those could stop at 0.05 eV/Å, so either may be a shelf and no true minimum. The saddle's mode hardly changes the reacting Si–I distance, so it's mainly another motion, such as a turn, a slide or an approach to the slab.", "top_above_the_reactants_eV": {"rev-vdW-DF2": 0.11, "r²SCAN+rVV10": 0.09, "optB88-vdW": 0.11, "RPBE": 0.25, "range": "0.16 eV, 114% of their mean size (0.02 eV without RPBE)"}, "top_above_the_free_molecule_eV": {"rev-vdW-DF2": -0.3, "r²SCAN+rVV10": -0.28, "optB88-vdW": -0.35, "RPBE": 0.46, "range": "0.81 eV, 233% of their mean size (0.07 eV without RPBE)", "signs": "differ, but only by RPBE's"}, "reaction_energy_eV": {"rev-vdW-DF2": -1.77, "r²SCAN+rVV10": -1.99, "optB88-vdW": -1.73, "RPBE": -1.42, "range": "0.57 eV, 33% of their mean size (0.26 eV without RPBE)", "signs": "agree"}, "rates": {"about": "By transition-state theory, at kT/h over the highest in free energy of the top and the two sides, with no tunnelling, diffusion or count of equivalent paths. Where two fragments meet, a constant is per site, and is to be multiplied by both coverages. The adsorbate's atoms vibrate harmonically on a rigid slab, with imaginary modes and those under 50 cm⁻¹ raised to that, which understates the entropy of what is loosely bound.", "°C": [200, 300, 400], "forward": {"rev-vdW-DF2_zero_point_change_to_the_top_eV": -0.01, "rev-vdW-DF2_prefactor_over_the_top_at_300_°C_per_s": "1.2e+12", "log10_rate_constant_per_s": {"rev-vdW-DF2": [11.0, 11.2, 11.3], "r²SCAN+rVV10": [11.2, 11.3, 11.4], "optB88-vdW": [11.0, 11.2, 11.3], "RPBE": [9.5, 10.0, 10.3], "range": [1.7, 1.3, 1.1], "range_without_RPBE": [0.2, 0.1, 0.1]}}, "backward": {"rev-vdW-DF2_zero_point_change_to_the_top_eV": 0.0, "rev-vdW-DF2_prefactor_over_the_top_at_300_°C_per_s": "4.2e+12", "log10_rate_constant_per_s": {"rev-vdW-DF2": [-7.5, -3.9, -1.5], "r²SCAN+rVV10": [-9.5, -5.7, -2.9], "optB88-vdW": [-7.0, -3.6, -1.2], "RPBE": [-5.2, -2.1, 0.1], "range": [4.3, 3.6, 3.0], "range_without_RPBE": [2.5, 2.1, 1.7]}}, "from_the_gas": {"about": "Of an ideal gas that is trapped at every collision, and then either leaves or takes this step, on 15 sites a nm².", "collisions_per_site_and_s_at_10_Pa": [5500.0, 5000.0, 4600.0], "log10_chance_per_collision": {"rev-vdW-DF2": [-1.3, -1.7, -1.9], "r²SCAN+rVV10": [-1.5, -1.8, -2.0], "optB88-vdW": [-0.8, -1.2, -1.5], "RPBE": [-9.4, -8.3, -7.6], "range": [8.6, 7.1, 6.1], "range_without_RPBE": [0.7, 0.6, 0.5]}}}, "in_rev-vdW-DF2": {"apart": {"SiF3I*": "I to 1 Zr", "SiF3*": "F to 1 Zr; Si to 1 Si and 1 Zr", "I*": "I to 1 Si and 1 Zr"}, "along_the_path": {"before": {"eV_against_the_top_on_the_structures_mesh": -0.02, "parting_Si2–I5_Å": 2.45, "bonded": "I to 1 Zr"}, "top": {"eV_against_the_top_on_the_structures_mesh": 0.0, "parting_Si2–I5_Å": 2.5, "bonded": "I to 1 Zr"}, "after": {"eV_against_the_top_on_the_structures_mesh": -1.08, "parting_Si2–I5_Å": 3.59, "bonded": "Si to 1 Si and 1 Zr; F to 1 Zr; I to 1 Si and 1 Zr"}}, "at_the_top": {"bonds_to_the_slab_Å": {"I5–Zr(s)": [3.23]}, "own_bonds_Å": {"F1–Si2": 1.59, "Si2–F3": 1.59, "Si2–F4": 1.59, "Si2–I5": 2.5}, "bader_charge_e": -0.11, "bader_charges_e": {"F1": -0.84, "Si2": 2.84, "F3": -0.86, "F4": -0.87, "I5": -0.39}, "work_function_eV": {"clean": 4.95, "with_it": 4.99}, "d_band_centre_of_the_bonded_atoms_when_clean_eV": 1.29, "largest_move_of_a_slab_atom_Å": 0.12, "wavenumbers_cm-1": "45i 18 35 41 63 69 133 151 189 253 317 416 780 901 935", "structure_Å": "F1 0.00 0.00 4.34; Si2 -0.19 -0.19 2.77; F3 -0.75 -1.66 2.60; F4 -1.27 0.91 2.37; I5 2.16 0.19 2.01; Zr(s) 2.49 -0.18 -1.18"}}, "notes": ["SiF3I* is taken as it lands from the gas, with no full bond from its Si to the slab. A form with one may be much lower, and may be the one in which it lands on another face.", "In RPBE the reactant lies above the free molecule at this structure, so that method's rates here mean little."], "run_times": ["a search for a fragment's poses with the learned potential PET-MAD (59 atoms): 462 s on 16 vCPUs (Intel Xeon).", "a search for a step's saddles with the learned potential PET-MAD (59 atoms): 795 s on 16 vCPUs (AMD EPYC).", "rev-vdW-DF2 search for a saddle and its ends in our DFT code, with the learned potential PET-MAD choosing the steps, 2 runs (59 atoms): 385 to 423 s each on 16 vCPUs (AMD EPYC, Intel Xeon).", "rev-vdW-DF2 relaxation of a slab in our DFT code (54 atoms): 18 s on 16 vCPUs (AMD EPYC).", "rev-vdW-DF2 single point on a slab in our DFT code, with a search for lower electronic states, 3 runs (54 to 59 atoms): 10 to 330 s each on 16 vCPUs (AMD EPYC, Intel Xeon).", "r²SCAN+rVV10 single point on a slab in our DFT code, with a search for lower electronic states, 2 runs (54 to 59 atoms): 74 to 227 s each on 16 vCPUs (AMD EPYC, Intel Xeon).", "optB88-vdW single point on a slab in our DFT code, with a search for lower electronic states, 2 runs (54 to 59 atoms): 43 to 75 s each on 16 vCPUs (AMD EPYC, Intel Xeon).", "RPBE single point on a slab in our DFT code, with a search for lower electronic states, 2 runs (54 to 59 atoms): 29 to 42 s each on 16 vCPUs (AMD EPYC, Intel Xeon).", "searches for saddles and their ends with a learned potential, and not DFT (59 atoms): 16 s on one shared H100.", "rev-vdW-DF2 force constants of an adsorbate by finite differences in our DFT code (59 atoms): 651 s on 16 vCPUs (Intel Xeon)."]}